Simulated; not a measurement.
{"formula": "Ba6Mg23", "space_group": "Fm-3m", "property": "phonon spectrum", "method": {"name": "harmonic phonons by finite displacements in r²SCAN", "program": "The DFT code for the forces and phonopy 4.13 for the interpolation, with our own scripts for the force constants and sums", "known_error": "In our tests on crystals that r²SCAN makes magnetic metals, the highest optical frequency at Γ, without any longitudinal shift, was typically 4% from the measured one and at worst 19% (12 crystals), but it gave a stable ferromagnet (hcp Co) a large imaginary mode in two programs."}, "notes": ["The force constants are from frozen waves at 3 distinct wavevectors, on a superlattice that is at least 21 Å across.", "The electrons are smeared by 0.15 eV, which weakens any anomaly that comes from the Fermi surface.", "The sums over the modes are given whether or not the crystal survives to each temperature, and leave out anharmonicity, thermal expansion, the electrons' part and the spins' part.", "The k-points can move a metal's low modes far: in our tests a denser mesh raised one by half in one metal, and made a large imaginary one real in another.", "The spectrum is that of this magnetic state, and weak moments that the real metal lacks could hide an instability.", "An instability that the Fermi surface causes between the calculated wavevectors could be missed, as could a weak one to a uniform strain.", "The Debye temperature is that of a Debye spectrum with the same mean frequency, and can lie far from the usual one, which rests on the sound waves.", "The dispersion's lines are in the reciprocal axes of the conventional cell, and run from Γ up to the wave that doubles the primitive cell. A point with * is interpolated, which is least sure for the lowest branches, and can make a real mode imaginary."], "caution": "The crystal's structure or ground state is in some doubt; see the notes after the results.", "values": {"has_imaginary_modes": false, "highest_frequency_cm-1": 250, "optical_frequencies_at_gamma_cm-1": [39, 39, 62, 62, 62, 64, 64, 64, 68, 68, 68, 68, 73, 73, 73, 98, 98, 98, 113, 113, 113, 122, 122, 122, 128, 128, 128, 133, 133, 133, 134, 134, 146, 146, 146, 150, 150, 150, 150, 150, 157, 157, 157, 159, 159, 159, 161, 164, 164, 164, 164, 164, 164, 168, 168, 168, 176, 176, 176, 180, 180, 180, 180, 180, 180, 193, 193, 193, 196, 196, 196, 202, 203, 203, 216, 216, 216, 226, 228, 245, 245, 245, 250, 250], "frequencies_at_zone_boundary_cm-1": {"L": [38, 38, 42, 42, 55, 55, 56, 57, 65, 65, 65, 66, 66, 68, 72, 72, 73, 74, 97, 97, 104, 110, 112, 112, 117, 120, 125, 125, 125, 126, 126, 131, 131, 141, 141, 145, 148, 148, 151, 153, 153, 156, 156, 157, 157, 158, 159, 160, 160, 162, 162, 163, 163, 163, 163, 165, 165, 167, 167, 173, 173, 174, 174, 176, 182, 182, 184, 185, 185, 188, 189, 189, 191, 193, 193, 215, 215, 216, 216, 227, 228, 235, 237, 246, 246, 247, 247], "X": [39, 45, 45, 50, 51, 51, 54, 59, 64, 64, 65, 65, 68, 68, 71, 73, 75, 79, 98, 98, 103, 106, 106, 109, 115, 116, 129, 129, 131, 131, 133, 137, 137, 137, 144, 144, 144, 148, 148, 151, 152, 152, 153, 153, 154, 157, 158, 159, 159, 159, 160, 160, 161, 163, 163, 168, 169, 173, 173, 173, 174, 174, 175, 178, 178, 180, 185, 186, 188, 188, 188, 188, 189, 189, 195, 205, 221, 221, 221, 226, 227, 235, 242, 243, 243, 243, 249]}, "dispersion_cm-1": {"(ζ, 0, 0)": {"ζ = 0": [0, 0, 0, 39, 39, 62, 62, 62, 64, 64, 64, 68, 68, 68, 68, 73, 73, 73, 97, 97, 97, 113, 113, 113, 122, 122, 122, 128, 128, 128, 133, 133, 133, 134, 134, 146, 146, 146, 150, 150, 150, 150, 150, 157, 157, 157, 159, 159, 159, 161, 164, 164, 164, 164, 164, 164, 168, 168, 168, 176, 176, 176, 180, 180, 180, 181, 181, 181, 193, 193, 193, 196, 196, 196, 202, 203, 203, 216, 216, 216, 226, 228, 245, 245, 245, 250, 250], "ζ = 1/2*": [29, 29, 39, 41, 45, 58, 58, 62, 64, 64, 67, 67, 68, 69, 70, 71, 71, 75, 97, 97, 99, 112, 112, 113, 114, 120, 120, 123, 132, 132, 133, 136, 137, 137, 143, 143, 143, 150, 150, 151, 151, 151, 153, 155, 156, 156, 159, 159, 160, 160, 160, 162, 162, 163, 163, 168, 170, 171, 171, 173, 173, 174, 175, 179, 179, 180, 184, 184, 185, 191, 191, 193, 193, 194, 195, 204, 215, 219, 219, 223, 227, 230, 244, 244, 244, 247, 250], "ζ = 1": [39, 45, 45, 50, 51, 51, 54, 59, 64, 64, 65, 65, 68, 68, 71, 73, 75, 79, 98, 98, 103, 106, 106, 109, 115, 116, 129, 129, 131, 131, 133, 137, 137, 137, 144, 144, 144, 148, 148, 151, 152, 152, 153, 153, 154, 157, 158, 159, 159, 159, 160, 160, 161, 163, 163, 168, 169, 173, 173, 173, 174, 174, 175, 178, 178, 180, 185, 186, 188, 188, 188, 188, 189, 189, 195, 205, 221, 221, 221, 226, 227, 235, 242, 243, 243, 243, 249]}, "(ζ, ζ, 0)": {"ζ = 0": [0, 0, 0, 39, 39, 62, 62, 62, 64, 64, 64, 68, 68, 68, 68, 73, 73, 73, 97, 97, 97, 113, 113, 113, 122, 122, 122, 128, 128, 128, 133, 133, 133, 134, 134, 146, 146, 146, 150, 150, 150, 150, 150, 157, 157, 157, 159, 159, 159, 161, 164, 164, 164, 164, 164, 164, 168, 168, 168, 176, 176, 176, 180, 180, 180, 181, 181, 181, 193, 193, 193, 196, 196, 196, 202, 203, 203, 216, 216, 216, 226, 228, 245, 245, 245, 250, 250], "ζ = 1/2*": [34, 38, 41, 45, 51, 58, 59, 59, 61, 66, 66, 66, 67, 68, 71, 72, 73, 74, 97, 97, 101, 109, 111, 112, 117, 122, 124, 125, 125, 127, 133, 133, 138, 138, 140, 143, 146, 148, 149, 152, 152, 154, 155, 155, 156, 157, 158, 159, 160, 161, 161, 162, 163, 164, 164, 165, 165, 170, 170, 173, 174, 174, 177, 179, 180, 180, 183, 184, 185, 188, 189, 190, 191, 194, 195, 212, 214, 217, 220, 226, 227, 233, 240, 243, 246, 247, 248], "ζ = 1": [39, 45, 45, 50, 51, 51, 54, 59, 64, 64, 65, 65, 68, 68, 71, 73, 75, 79, 98, 98, 103, 106, 106, 109, 115, 116, 129, 129, 131, 131, 133, 137, 137, 137, 144, 144, 144, 148, 148, 151, 152, 152, 153, 153, 154, 157, 158, 159, 159, 159, 160, 160, 161, 163, 163, 168, 169, 173, 173, 173, 174, 174, 175, 178, 178, 180, 185, 186, 188, 188, 188, 188, 189, 189, 195, 205, 221, 221, 221, 226, 227, 235, 242, 243, 243, 243, 249]}, "(ζ, ζ, ζ)": {"ζ = 0": [0, 0, 0, 39, 39, 62, 62, 62, 64, 64, 64, 68, 68, 68, 68, 73, 73, 73, 97, 97, 97, 113, 113, 113, 122, 122, 122, 128, 128, 128, 133, 133, 133, 134, 134, 146, 146, 146, 150, 150, 150, 150, 150, 157, 157, 157, 159, 159, 159, 161, 164, 164, 164, 164, 164, 164, 168, 168, 168, 176, 176, 176, 180, 180, 180, 181, 181, 181, 193, 193, 193, 196, 196, 196, 202, 203, 203, 216, 216, 216, 226, 228, 245, 245, 245, 250, 250], "ζ = 1/4*": [24, 24, 39, 41, 41, 60, 60, 62, 64, 64, 65, 68, 68, 68, 68, 72, 72, 74, 97, 97, 98, 113, 115, 115, 115, 119, 119, 126, 126, 129, 132, 134, 134, 142, 142, 145, 145, 145, 150, 150, 153, 153, 153, 154, 158, 158, 158, 159, 160, 160, 161, 161, 162, 164, 165, 165, 170, 170, 170, 174, 174, 174, 177, 177, 182, 182, 182, 185, 186, 186, 190, 193, 193, 195, 198, 210, 210, 217, 217, 223, 227, 230, 242, 245, 245, 249, 249], "ζ = 1/2": [38, 38, 42, 42, 55, 55, 56, 57, 65, 65, 65, 66, 66, 68, 72, 72, 73, 74, 97, 97, 104, 110, 112, 112, 117, 120, 125, 125, 125, 126, 126, 131, 131, 141, 141, 145, 148, 148, 151, 153, 153, 156, 156, 157, 157, 158, 159, 160, 160, 162, 162, 163, 163, 163, 163, 165, 165, 167, 167, 173, 173, 174, 174, 176, 182, 182, 184, 185, 185, 188, 189, 189, 191, 193, 193, 215, 215, 216, 216, 227, 228, 235, 237, 246, 246, 247, 247]}}, "density_of_states": {"bin_width_cm-1": 20, "percent_of_modes": [0, 2, 6, 12, 3, 6, 10, 18, 17, 12, 4, 5, 5]}, "mean_frequency_cm-1": 145, "mean_frequency_by_element_cm-1": {"Ba": 69, "Mg": 165}, "debye_temperature_of_the_mean_frequency_K": 278, "widest_gap_cm-1": 18, "branch_groups": [{"branches": 18, "range_cm-1": [0, 79], "kinetic_energy_percent": {"Ba": 87, "Mg": 13}}, {"branches": 69, "range_cm-1": [97, 250], "kinetic_energy_percent": {"Mg": 97}}], "zero_point_energy_meV_per_atom": 27.0, "vibrational_free_energy_meV_per_atom": {"50 K": 26, "100 K": 22, "200 K": 0, "298 K": -33, "600 K": -178, "1000 K": -430}, "vibrational_entropy_J_per_K_mol_atoms": {"50 K": 4.5, "100 K": 13.5, "200 K": 27.6, "298 K": 36.9, "600 K": 53.9, "1000 K": 66.5}, "isochoric_heat_capacity_J_per_K_mol_atoms": {"50 K": 8.4, "100 K": 17.3, "200 K": 22.6, "298 K": 23.8, "600 K": 24.7, "1000 K": 24.8}, "isochoric_specific_heat_at_298_K_J_per_g_K": 0.5, "mean_on_site_force_constant_N_per_m": {"Ba": 45, "Mg": 41}, "rms_displacement_along_one_axis_at_298_K_Å": {"Ba": 0.128, "Mg": 0.13}, "rms_displacement_along_one_axis_at_0_K_Å": {"Ba": 0.045, "Mg": 0.068}}, "structure": {"cell": {"a": 15.213}, "sites": [["Ba", "24e", 0.2888, 0, 0], ["Mg", "4a", 0, 0, 0], ["Mg", "24d", 0, 0.25, 0.25], ["Mg", "32f", 0.1234, 0.1234, 0.1234], ["Mg", "32f", 0.3223, 0.3223, 0.3223]], "relaxed_in": "r²SCAN", "starting_structure": "a calculated one from the Materials Project"}, "ground_state": {"method": "r²SCAN", "program": "dft", "energy_above_hull_meV_per_atom": 0, "magnetic_order": "ferromagnetic", "kind_of_order_is_decided_in_this_method": false}, "notes_on_the_results": {"notes": ["The zone's boundary is listed only where a wave doubles the cell. The softest mode there has 81% of its kinetic energy on Ba and 19% on Mg, and moves the atoms mostly across the wavevector.", "The forces are those of its calculated ferromagnetic order at 0 K.", "The remaining notes are on the crystal's structure and ground state.", "The magnetic order is undecided, since a rougher run with opposed spins, which are slight within the atomic spheres, ended near or below parallel spins and wasn't followed up. DFT often gives a metal weak moments that the real one lacks, so this one's may not be real."]}, "run_times": {"this_property": ["r²SCAN single point, 9 runs (29 atoms, 128 k-points, spin-polarised): 59 s to 11 min each on 16 vCPUs (AMD EPYC), summing to 73 min.", "r²SCAN single point, 19 runs (58 atoms, 64 k-points, spin-polarised): 8.5 to 12 min each on 32 vCPUs, summing to 3.1 h.", "phonopy, phonon spectrum and thermal properties from given force constants (29 atoms): 2 s on 4 vCPUs (AMD EPYC).", "phonopy, phonon density of states from given force constants (29 atoms): 2 s on 4 vCPUs (AMD EPYC).", "phonopy, phonon dispersion from given force constants (29 atoms): 2 s on 4 vCPUs (AMD EPYC).", "Together these used 120 vCPU-hours."]}}